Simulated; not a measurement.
{"material": "amorphous Ge₁₅Sb₁₂Se₄₇Te₂₆", "nominal_atomic_percent": {"Ge": 15.0, "Sb": 12.0, "Se": 47.0, "Te": 26.0}, "how_its_cells_were_made": "A learned potential (a NEP) cooled 6 melts of about 100 atoms (starting temperature 1200 K) at 0.7 K/ps, under 0.3 GPa, and another, PET-MAD, annealed them. VASP, in r²SCAN+rVV10 without spin, then relaxed each glass's atoms and volume at 0 K. The melts were cooled under a load, which was chosen to bring six trial glasses near their measured densities. So fast a quench leaves more disorder than a real glass has, and the composition may really crystallise or unmix.", "cell": "Number 6 of 6. One cell's values scatter about the glass's.", "atoms_in_the_cell": {"Ge": 15, "Sb": 12, "Se": 47, "Te": 26}, "structure": {"method": "A learned potential's quench, last relaxed in r²SCAN+rVV10 by our DFT code.", "cubic_cell_side_angstrom": 14.793, "positions_angstrom": {"Ge": [[6.46, 1.3, 5.44], [12.41, 2.98, 4.93], [10.95, 13.83, 12.16], [11.24, 11.02, 4.14], [0.83, 0.88, 0.12], [10.33, 8.12, 4.82], [10.34, 2.82, 9.64], [0.24, 4.34, 5.25], [0.34, 0.86, 6.24], [5.73, 11.41, 11.43], [13.86, 6.14, 14.72], [4.71, 6.61, 14.07], [9.56, 5.23, 3.93], [5.76, 3.98, 3.19], [9.31, 11.22, 10.24]], "Sb": [[0.04, 10.25, 4.01], [9.49, 1.91, 14.71], [14.68, 13.59, 2.5], [9.67, 13.32, 1.12], [12.79, 11.92, 9.35], [3.6, 6.28, 5.41], [11.1, 6.1, 9.03], [13.6, 1.26, 10.22], [6.91, 9.34, 14.76], [6.39, 5.34, 10.95], [3.8, 12.86, 9.17], [1.81, 8.58, 0.69]], "Se": [[2.95, 0.92, 13.83], [11.01, 0.74, 1.6], [12.81, 10.75, 2.39], [10.12, 2.96, 4.41], [1.66, 11.6, 2.57], [11.63, 1.13, 8.58], [0.27, 10.65, 9.73], [0.09, 9.9, 14.04], [14.64, 12.04, 5.97], [6.71, 0.45, 3.24], [10.88, 12.2, 13.83], [5.92, 7.59, 12.26], [10.97, 1.36, 12.54], [8.65, 10.84, 8.03], [9.22, 9.85, 3.61], [9.69, 4.25, 7.85], [5.29, 7.76, 1.27], [13.28, 13.6, 11.41], [5.76, 13.65, 10.7], [6.4, 3.7, 5.48], [8.71, 6.63, 5.74], [0.13, 7.0, 1.88], [1.45, 0.89, 2.39], [11.85, 9.56, 5.99], [11.48, 6.58, 3.46], [13.84, 3.84, 3.25], [1.86, 2.65, 5.72], [5.02, 1.89, 2.36], [1.49, 13.67, 5.45], [12.98, 0.68, 5.24], [2.46, 7.15, 13.39], [7.89, 14.68, 14.55], [5.46, 6.13, 8.59], [4.4, 0.47, 6.37], [11.71, 4.33, 10.87], [9.63, 13.54, 10.21], [3.71, 5.18, 3.0], [11.43, 10.18, 10.7], [14.44, 13.65, 14.69], [7.88, 10.59, 12.03], [1.04, 6.55, 5.37], [14.09, 2.42, 13.98], [0.45, 0.08, 8.52], [13.23, 4.21, 6.8], [10.79, 13.26, 4.46], [4.47, 10.39, 9.69], [8.37, 2.01, 10.72]], "Te": [[6.79, 11.44, 1.9], [2.08, 0.83, 11.45], [5.28, 12.34, 6.15], [1.83, 12.9, 11.29], [9.01, 7.36, 10.46], [4.45, 1.72, 8.73], [5.07, 4.05, 14.16], [8.09, 12.92, 5.21], [13.14, 8.2, 13.21], [14.68, 6.51, 10.88], [8.26, 0.28, 6.96], [3.48, 8.99, 4.69], [14.59, 8.34, 8.69], [4.13, 10.89, 13.48], [7.4, 8.57, 8.39], [1.63, 4.95, 9.12], [0.82, 4.51, 13.59], [5.99, 9.65, 5.67], [3.15, 7.26, 8.81], [6.92, 2.94, 8.74], [4.79, 12.82, 0.44], [10.04, 6.46, 13.54], [9.55, 8.43, 0.71], [3.86, 4.09, 11.58], [7.86, 4.91, 1.92], [11.64, 4.77, 0.28]]}}, "density": {"method": "The volume that VASP's r²SCAN+rVV10 gave after the learned potential's quench.", "known_error": "It was about 4% under the measured density in 32 chalcogenide glasses and films.", "g_per_cm3": 4.91}, "thermal_conductivity": {"method": "Calculated by the harmonic theory of Allen and Feldman, in r²SCAN+rVV10 without spin, by our plane-wave PAW DFT code. That relaxed the cell's atoms again at its volume, to 0.003 eV/Å, and found its force constants by perturbation theory, at 300 eV and Γ. They were interpolated to 4×4×4 wavevectors, with the long-ranged forces of the Born charges. A mode's diffusivity sums its couplings to the others by the heat flux, and we gave that sum's delta function a Gaussian's standard deviation of 0.32 meV, which is four spacings of the lower half of the modes. The modes have Bose–Einstein statistics, and the structure is frozen at every temperature. Anharmonicity, the long free paths of sound waves, any electrons' heat and a film's interfaces are left out.", "known_error": "It usually reads low, and it failed its check on changes. For about 35 chalcogenide glasses and films at room temperature, it gave a median of about 0.75 of the measured value, and 0.6 to 1.15 for eight in ten. Most bulk selenides read about 0.7, as did Ge₂Sb₂Te₅, the best-measured film, while one laboratory's films and two Te-rich glasses mostly read high. It followed the changes among bulk Ge–Ga–Se glasses, but among like tellurides it did worse than assuming none. Other temperatures are unchecked, and many such glasses soften or crystallise below 600 K.", "cautions": ["Some of these results are doubtful; see the notes after them."], "at_300_k_w_per_m_k": 0.127, "along_x_y_and_z_at_300_k_w_per_m_k": [0.132, 0.145, 0.105], "by_temperature_w_per_m_k": {"100 K": 0.119, "150 K": 0.124, "200 K": 0.126, "250 K": 0.127, "300 K": 0.127, "400 K": 0.128, "500 K": 0.128, "600 K": 0.128}, "notes_on_the_results": {"cautions": ["In this cell, some interpolated modes away from Γ are imaginary, and are left out."]}}, "dielectric_response": {"method": "Perturbation theory in r²SCAN+rVV10 by our DFT code, on one shifted k-point, with the ions' part from the harmonic modes at Γ. One soft mode can dominate that part in a cell.", "known_error": "These weren't checked against measurements, and defect levels in a quenched cell's gap can inflate them. In 99 chalcogenide cells the electronic constant was a median 6% above that of a method in VASP, and the static one 9%.", "electronic_dielectric_constant": 9.87, "static_dielectric_constant": 17.8, "mean_born_charges_e": {"Ge": 2.49, "Sb": 2.8, "Se": -1.4, "Te": -0.2}}, "run_times": ["r²SCAN+rVV10 relaxation, perturbation theory with a field and Allen–Feldman sums in our DFT code (100 atoms): 2,621 s on 16 vCPUs (AMD EPYC)."]}